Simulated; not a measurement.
{"material": "amorphous SiO₂/largely crystalline HfO₂ with an oxide layer of V, at 3.6×10¹⁴ cations/cm²", "family": "thinner and thicker dipole layers between amorphous silica and largely crystalline hafnia", "design": {"dopant": "V", "codopant": null, "share": 50, "cations": 4}, "added_cations_1e14_per_cm2": {"V": 3.63}, "method": "Learned potentials made this structure. NEP89 quenched the two films, and PET-MAD relaxed them, and then, with every mass set to 25 u, melted the middle of the stack at 5000 K, held it at 3200 K for 4.5 ps, cooled it to 1400 K in 9 ps and then to 100 K, and relaxed it. r²SCAN at 500 eV (PAW, Γ point, dipole correction) then relaxed it for up to 12 steps, towards 0.12 eV/Å. Atoms tagged 0 stayed where the potentials put them, and those tagged 2 moved as one body. The undoped stacks' and crystalline oxides' values were calculated beforehand in the DFT code, with the same PAW files. A threshold shift is the vacuum step of a blank, which is the same stack with a layer of HfO₂, less this stack's. The blank's layer has as many cations as this one. What HSE06 adds to the blank is taken from a blank with eight. No cell was tested for whether bonds still join the silica to the hafnia.", "check_against_measurements": "At this dose the method failed its check. With La, Al and Y, mean shifts from the blank were 0.165 V off, where predicting no shift gives 0.166, though the three came out in the measured order. From the stack with no layer, which wasn't the check's zero, they were 0.05 V off. The measured values were interpolated or scaled from other doses, and the other elements and quantities are unchecked at this one. No measured shift was compared for V.", "limits": "There is no silicon channel, gate metal or fixed charge, and the layer was put at the interface by hand. The potentials have no explicit long-range electrostatics. PET-MAD's energies favour large dipoles more than r²SCAN's do, so it probably exaggerates differences between layers. The slab's free faces can set its gap. The melt's height is fixed by an assumed volume for each oxide, which the added thickness mostly repeats.", "note": "This is one small glass. Its step scatters from glass to glass by 0.6 to 1.2 V, depending on the layer, so only the mean of many is a prediction. A state's shares are as the DFT code divides it among the atoms, and another division would give other shares.", "zero_of_the_shifts": "The blank only adds HfO₂ to HfO₂, which should shift nothing, yet its vacuum step lies 0.21 ± 0.05 V from that of the stack with no layer, for an unknown cause. So the zero of these shifts is unsure by about that much, and those from the blank were mostly more negative than the measured ones. This layer's mean shift is negative from the blank and positive from the stack with no layer, so the calculation doesn't show which way it moves a threshold.", "threshold_shift_of_all_cells_V": {"mean": -0.183, "standard_error": 0.064, "cells": 127, "mean_from_the_stack_with_no_layer": 0.032}, "r2SCAN": {"vacuum_step_hafnia_less_silica_eV": -2.05, "slab_gap_eV": 2.186, "highest_filled_state_shares": {"O": 0.96, "Si": 0.02, "Hf": 0.02, "V": 0.0}, "lowest_empty_state_shares": {"O": 0.25, "Si": 0.0, "Hf": 0.03, "V": 0.72}, "threshold_shift_V": 0.175, "largest_force_left_eV_per_angstrom": 0.098, "dopants": {"V": {"effective_coordination_number": 3.79, "oxygen_bond_angstrom": 1.715, "share_of_its_oxygens_on_Si": 0.12, "share_of_its_oxygens_on_Hf": 0.76}}, "Si_O_Si_bridges": 43, "oxygens_on_one_Si": 10, "O_O_bonds": 0}, "structure_from_the_learned_potentials": {"cell_angstrom": [10.5, 10.5, 28.0], "elements": "O Si Si Si O O O Si O O O Si Si O Si O Si Si Si O Si O O Si O O O Si Si O O O O O Si O O Si O O Si O O O O Si O O Si O O O O Si O Si O O O Si Si O O Si O O O O O O O O Hf O O Hf O O O O Hf O O Hf Hf O Hf O O O Hf O Hf O O O O O Hf O Hf O O O Hf O O Hf O O Hf Hf O O Hf O O O O Hf Hf O O O O Hf O Hf O O Hf O O O Hf O O O Hf O Hf O O Hf O V V O O O O V O O V O O O", "tags": "11100011111001000110111001011001110001011000001100101011000001110010000121212211121221122211111221212111221211112122221122111122221211222222112111111111111111", "positions_angstrom": [[4.211, 2.78, 12.489], [4.227, 4.06, 11.459], [6.355, 7.447, 9.04], [1.159, 3.825, 5.868], [6.919, 7.622, 5.884], [6.469, 1.469, 6.106], [10.05, 4.123, 9.774], [8.802, 3.598, 10.686], [8.149, 0.328, 15.252], [7.781, 0.5, 11.038], [2.329, 7.601, 11.679], [8.874, 3.632, 6.194], [10.361, 4.846, 8.369], [3.058, 3.763, 14.583], [3.841, 4.795, 5.672], [1.033, 4.197, 7.455], [7.846, 0.888, 6.783], [7.119, 1.235, 9.749], [4.647, 9.94, 9.849], [4.77, 3.497, 5.273], [6.915, 5.718, 11.541], [10.198, 0.736, 10.234], [3.032, 1.173, 14.334], [8.081, 8.376, 6.768], [1.217, 0.791, 8.105], [8.255, 4.83, 11.554], [1.856, 8.238, 7.286], [3.898, 7.552, 15.058], [0.657, 10.361, 9.31], [8.982, 2.022, 6.487], [10.392, 9.069, 8.738], [5.645, 4.773, 11.738], [3.062, 5.11, 11.865], [5.223, 2.276, 15.106], [2.26, 1.358, 7.002], [3.602, 4.779, 7.271], [3.718, 9.927, 8.496], [9.264, 0.954, 11.513], [2.317, 4.683, 5.08], [7.58, 2.817, 9.891], [3.937, 2.477, 14.104], [7.567, 8.204, 8.327], [1.594, 2.268, 5.854], [10.159, 4.002, 5.242], [4.715, 6.122, 5.351], [6.066, 3.047, 6.156], [4.028, 7.045, 13.532], [5.494, 8.567, 9.779], [0.318, 7.854, 7.761], [0.245, 6.421, 8.535], [1.706, 9.722, 10.308], [8.157, 9.908, 6.227], [3.92, 9.83, 11.3], [4.162, 3.597, 8.214], [9.387, 2.55, 11.759], [2.714, 6.433, 12.73], [7.372, 3.883, 5.632], [3.384, 2.216, 7.815], [7.768, 0.681, 8.368], [3.17, 9.232, 7.119], [5.41, 7.195, 6.36], [4.082, 3.78, 9.838], [6.889, 6.397, 10.098], [2.425, 9.235, 11.651], [5.585, 6.609, 7.875], [2.811, 0.039, 6.226], [5.551, 0.806, 9.78], [9.612, 7.793, 6.641], [8.996, 4.578, 7.516], [4.389, 8.449, 6.428], [5.712, 3.369, 7.728], [7.001, 6.835, 12.713], [4.312, 0.067, 22.491], [0.152, 3.927, 16.021], [5.785, 0.068, 21.107], [3.104, 0.093, 18.606], [3.02, 8.824, 22.864], [8.305, 7.066, 20.912], [8.538, 2.808, 14.397], [7.126, 8.839, 19.244], [3.455, 3.739, 18.817], [8.308, 3.567, 20.913], [9.572, 8.649, 18.418], [4.313, 3.567, 22.494], [6.897, 5.32, 21.398], [4.372, 1.803, 18.725], [5.767, 9.01, 17.386], [5.78, 7.068, 21.104], [0.214, 1.817, 22.914], [0.213, 8.818, 22.917], [5.392, 5.628, 16.86], [7.913, 8.143, 15.034], [8.164, 7.082, 18.78], [1.42, 6.898, 17.225], [7.524, 5.156, 19.237], [3.059, 0.068, 20.906], [5.46, 8.816, 22.92], [0.109, 8.798, 15.799], [9.564, 3.567, 22.495], [4.316, 5.729, 18.616], [1.646, 5.322, 21.392], [1.955, 5.285, 19.365], [7.444, 1.916, 19.294], [7.741, 3.388, 17.16], [1.65, 1.819, 21.391], [0.529, 7.07, 21.102], [5.326, 7.91, 15.718], [6.9, 1.817, 21.4], [5.132, 3.755, 17.43], [9.846, 3.59, 18.663], [1.795, 10.301, 14.906], [1.898, 4.924, 15.556], [5.784, 3.568, 21.107], [2.338, 3.624, 17.211], [1.649, 8.82, 21.39], [0.534, 0.069, 21.101], [0.211, 5.319, 22.917], [5.458, 5.319, 22.92], [0.236, 1.238, 15.343], [5.616, 1.784, 17.01], [9.562, 7.068, 22.494], [8.311, 0.061, 20.914], [4.516, 0.074, 16.946], [6.556, 7.041, 17.676], [4.235, 8.65, 18.561], [8.417, 0.05, 18.803], [3.057, 3.57, 20.91], [9.567, 0.065, 22.493], [8.271, 5.32, 22.868], [8.274, 1.82, 22.869], [8.744, 4.318, 15.583], [3.017, 5.324, 22.863], [2.846, 8.683, 15.384], [1.851, 8.891, 19.277], [6.898, 8.818, 21.397], [3.053, 7.077, 20.908], [0.532, 3.57, 21.102], [3.021, 1.82, 22.863], [4.31, 7.069, 22.492], [5.461, 1.817, 22.92], [2.778, 7.087, 18.838], [1.833, 1.867, 19.196], [8.271, 8.817, 22.87], [0.806, 2.133, 17.363], [6.956, 0.203, 17.449], [8.243, 3.515, 18.865], [7.675, 6.734, 14.349], [1.663, 6.066, 13.92], [9.811, 1.033, 18.002], [3.621, 6.144, 15.966], [9.259, 6.486, 17.101], [9.203, 1.184, 14.464], [6.892, 5.448, 15.421], [9.556, 0.292, 12.949], [10.451, 7.806, 17.076], [1.938, 0.473, 17.017], [1.746, 9.76, 12.997], [9.144, 5.862, 14.316]]}, "structure_after_r2SCAN": {"cell_angstrom": [10.5, 10.5, 28.0], "elements": "O Si Si Si O O O Si O O O Si Si O Si O Si Si Si O Si O O Si O O O Si Si O O O O O Si O O Si O O Si O O O O Si O O Si O O O O Si O Si O O O Si Si O O Si O O O O O O O O Hf O O Hf O O O O Hf O O Hf Hf O Hf O O O Hf O Hf O O O O O Hf O Hf O O O Hf O O Hf O O Hf Hf O O Hf O O O O Hf Hf O O O O Hf O Hf O O Hf O O O Hf O O O Hf O Hf O O Hf O V V O O O O V O O V O O O", "tags": "11100011111001000110111001011001110001011000001100101011000001110010000121212211121221122211111221212111221211112122221122111122221211222222112111111111111111", "positions_angstrom": [[4.416, 2.793, 12.376], [4.342, 4.113, 11.419], [6.359, 7.448, 9.032], [1.159, 3.825, 5.868], [6.919, 7.622, 5.884], [6.469, 1.469, 6.106], [10.081, 4.11, 9.771], [8.832, 3.592, 10.679], [8.534, 0.321, 15.272], [7.776, 0.519, 11.054], [2.406, 7.632, 11.594], [8.874, 3.632, 6.194], [10.361, 4.846, 8.369], [3.263, 3.704, 14.472], [3.841, 4.795, 5.672], [1.033, 4.197, 7.455], [7.846, 0.888, 6.783], [7.131, 1.246, 9.744], [4.67, 9.953, 9.822], [4.77, 3.497, 5.273], [7.017, 5.773, 11.528], [10.137, 0.78, 10.144], [3.414, 1.111, 14.208], [8.081, 8.376, 6.768], [1.217, 0.791, 8.105], [8.316, 4.835, 11.549], [1.856, 8.238, 7.286], [4.176, 7.604, 14.956], [0.634, 10.377, 9.296], [8.982, 2.022, 6.487], [10.392, 9.069, 8.738], [5.715, 4.884, 11.749], [3.172, 5.15, 11.84], [5.533, 2.379, 14.963], [2.26, 1.358, 7.002], [3.602, 4.779, 7.271], [3.718, 9.927, 8.496], [9.278, 0.956, 11.476], [2.317, 4.683, 5.08], [7.598, 2.825, 9.895], [4.222, 2.472, 13.984], [7.567, 8.204, 8.327], [1.594, 2.268, 5.854], [10.159, 4.002, 5.242], [4.715, 6.122, 5.351], [6.066, 3.047, 6.156], [4.204, 7.166, 13.404], [5.498, 8.567, 9.778], [0.318, 7.854, 7.761], [0.245, 6.421, 8.535], [1.657, 9.801, 10.357], [8.157, 9.908, 6.227], [3.94, 9.876, 11.266], [4.162, 3.597, 8.214], [9.408, 2.545, 11.758], [2.87, 6.51, 12.659], [7.372, 3.883, 5.632], [3.384, 2.216, 7.815], [7.768, 0.681, 8.368], [3.17, 9.232, 7.119], [5.41, 7.195, 6.36], [4.142, 3.818, 9.824], [6.96, 6.425, 10.081], [2.466, 9.267, 11.619], [5.585, 6.609, 7.875], [2.811, 0.039, 6.226], [5.566, 0.819, 9.756], [9.612, 7.793, 6.641], [8.996, 4.578, 7.516], [4.389, 8.449, 6.428], [5.712, 3.369, 7.728], [7.184, 6.892, 12.697], [4.785, 0.236, 22.405], [0.485, 3.965, 15.94], [6.258, 0.237, 21.02], [3.53, 0.253, 18.498], [3.493, 8.994, 22.777], [8.778, 7.236, 20.826], [8.832, 2.816, 14.409], [7.543, 8.989, 19.156], [3.863, 3.902, 18.703], [8.781, 3.736, 20.827], [9.956, 8.783, 18.274], [4.786, 3.737, 22.408], [7.37, 5.49, 21.311], [4.794, 1.967, 18.602], [6.162, 9.158, 17.239], [6.253, 7.238, 21.018], [0.686, 1.986, 22.828], [0.686, 8.988, 22.83], [5.745, 5.817, 16.743], [8.226, 8.18, 14.992], [8.553, 7.221, 18.679], [1.796, 7.102, 17.199], [7.922, 5.307, 19.149], [3.532, 0.238, 20.819], [5.933, 8.986, 22.833], [0.447, 8.889, 15.658], [10.037, 3.736, 22.408], [4.727, 5.905, 18.5], [2.119, 5.491, 21.306], [2.39, 5.456, 19.276], [7.895, 2.069, 19.238], [8.082, 3.48, 17.105], [2.123, 1.989, 21.304], [1.002, 7.24, 21.015], [5.62, 7.927, 15.628], [7.373, 1.987, 21.313], [5.472, 3.922, 17.257], [10.251, 3.737, 18.555], [2.114, 10.341, 14.866], [2.222, 4.94, 15.448], [6.257, 3.738, 21.021], [2.699, 3.765, 17.143], [2.122, 8.989, 21.303], [1.006, 0.238, 21.014], [0.684, 5.488, 22.83], [5.931, 5.488, 22.834], [0.578, 1.299, 15.21], [5.988, 1.954, 16.872], [10.035, 7.238, 22.407], [8.784, 0.231, 20.827], [4.906, 0.22, 16.816], [6.97, 7.207, 17.547], [4.67, 8.806, 18.448], [8.796, 0.198, 18.71], [3.53, 3.739, 20.823], [10.04, 0.235, 22.407], [8.744, 5.49, 22.781], [8.746, 1.989, 22.782], [9.087, 4.378, 15.502], [3.49, 5.493, 22.777], [3.175, 8.744, 15.379], [2.302, 9.073, 19.2], [7.371, 8.987, 21.311], [3.526, 7.247, 20.821], [1.005, 3.74, 21.015], [3.494, 1.99, 22.776], [4.782, 7.239, 22.406], [5.934, 1.987, 22.833], [3.196, 7.262, 18.758], [2.263, 2.02, 19.105], [8.744, 8.987, 22.784], [1.192, 2.249, 17.281], [7.314, 0.377, 17.394], [8.653, 3.663, 18.79], [8.009, 6.786, 14.257], [1.886, 6.152, 13.9], [10.219, 1.15, 17.922], [3.935, 6.169, 15.82], [9.647, 6.557, 17.024], [9.514, 1.196, 14.402], [7.25, 5.514, 15.341], [9.685, 0.28, 12.874], [10.802, 7.91, 16.952], [2.325, 0.606, 16.935], [1.864, 9.739, 13.016], [9.472, 5.897, 14.202]]}, "run_times": ["melt and quench of 2 cells with the learned potential PET-MAD, 64 runs (158 atoms): 4,164 to 5,514 s each on 4 vCPUs (AMD EPYC).", "r²SCAN relaxation, 128 runs (158 atoms): 107 to 878 s each on 16 vCPUs (AMD EPYC, Intel Xeon).", "HSE06 single point, 4 runs (158 atoms): 490 to 1,251 s each on 16 vCPUs (AMD EPYC, Intel Xeon)."]}